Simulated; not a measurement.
{"formula": "KMoSbO5", "space_group": "P2_1/c", "property": "Mössbauer parameters", "of": {"nucleus": "121Sb"}, "method": {"name": "r²SCAN", "program": "dft", "known_error": "In our tests its isomer shifts missed 16 measured ones by 0.5 mm/s on average, and its quadrupole couplings missed 83 measured ones of various elements, three of them Sb's, by 10% in the median."}, "notes": ["The parameters are for atoms at rest. Velocities are for the γ ray of 37.13 keV. The coupling is eQVzz, for the ground level's tabulated quadrupole moment Q of −543 mb (Stone, IAEA, INDC(NDS)-0833, 2021).", "The isomer shift is against InSb, from the density at the nucleus by a straight line that is fitted to the measured shifts of 16 sites. In our tests that line put InSb itself at +0.47 mm/s, and not at zero. How well it ranks similar crystals hasn't been tested.", "Spin–orbit coupling is left out, which can move the gradients at and beside Sb. In our tests it moved some heavy elements' by next to nothing, and Bi's in Bi₂Se₃ by over half.", "The remaining notes are on the crystal's structure and ground state.", "In a wide-gap oxide of Ti, V, Nb, Ta, Mo or W, the gap in r²SCAN is typically 0 to 15% below the measured edge of absorption, by our tests."], "values": {"sites": {"Sb": {"isomer_shift_mm_per_s": -3.86, "quadrupole_coupling_mm_per_s": 16.96, "Vzz_1e21_V_per_m2": -38.7, "asymmetry": 0.58, "Vzz_axis": "at 44° to its shortest bond (to O)"}}}, "structure": {"cell": {"a": 9.209, "b": 11.311, "c": 5.721, "beta": 107.58}, "sites": [["K", "4e", 0.1108, 0.1463, 0.0437], ["Mo", "4e", 0.2128, 0.5885, 0.0679], ["Sb", "4e", 0.4655, 0.1645, 0.7849], ["O", "4e", 0.0592, 0.6507, 0.14], ["O", "4e", 0.1643, 0.5685, 0.7532], ["O", "4e", 0.2622, 0.0537, 0.7179], ["O", "4e", 0.3577, 0.2385, 0.4668], ["O", "4e", 0.3796, 0.6805, 0.1668]], "relaxed_in": "r²SCAN", "starting_structure": "a calculated one from the Materials Project"}, "ground_state": {"method": "r²SCAN", "program": "dft", "energy_above_hull_meV_per_atom": 0, "magnetic_order": "none"}, "notes_on_the_results": {"notes": ["By Löwdin's projections, Sb's valence shell holds 1.68 s and 1.85 p electrons, of which the p orbital along the axis of Vzz holds 0.84 electrons, and the two across it 0.51 each on average. These counts move charge from anions to cations, so they compare only between sites with like neighbours, and to about 0.03 electron. In our tests such counts followed large changes of a gradient, but not always those of about 10%. In a few test crystals an s electron was worth about −19 mm/s of shift, and a p electron +1."]}, "run_times": {"this_property": ["r²SCAN single point with electric field gradients (32 atoms, 72 k-points): 23 s on 16 vCPUs (AMD EPYC).", "r²SCAN single point (32 atoms, 72 k-points): 28 s on 16 vCPUs (AMD EPYC).", "Together these used 14 vCPU-minutes."]}}